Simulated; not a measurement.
{"formula": "Ac2Ni2I", "space_group": "P-6m2", "property": "orbital make-up of the electronic states", "method": {"name": "r²SCAN+rVV10, with Löwdin's projections of the states", "program": "our DFT code", "known_error": "In our tests on 61 crystals, our DFT code and VASP agreed within 0.05 eV on a centre and 1 point on a share nine times in ten, but another choice of orbitals often changes a share by 10 to 60% of itself, and typically moves a centre by 0.1 eV, or by 0.3 for an early metal's d and 0.7 for a metal's p."}, "notes": ["Our DFT code projects the states on free atoms' orbitals, made orthogonal by Löwdin's method, and our own script averages over energy, so counts and shares are approximate.", "A shell's centre is the mean energy of the middle 80% of its filled states, over all its element's atoms, and its marks are the means around their 10% and 90% points. Its count includes its share of the bonds, so a formally empty shell has one too.", "Energies are from the Fermi level, and states are counted down to −12 eV, or −17 for Ac 6d and I 5p. A shell may have gaps between its marks, so its centre is a mean and needn't be a level. Weight in a distant band can pull a mark far out, and the centre too.", "Densities of states are of both spins, and are converged to about 5%, except beside narrow peaks and in dips. Those at the Fermi level are averaged over about 0.1 eV, so beside a steep edge they take in its tail.", "The rest of the states lies in shells that aren't named, such as most elements' outer s, or in no orbital, as between the atoms. Most metals' empty p shells aren't projected on, so their neighbours' counts and shares take in part of that weight.", "The d shell of Ac is wide enough to take in part of the neighbours' states, so its weight in the filled states and at the Fermi level can be too high.", "The f shell of Ac is empty in the free atom, so its count is mixed in from other states, and its weight in the filled states and at the Fermi level depends much on the projection.", "These states are calculated without spin–orbit coupling, which would split I 5p."], "values": {"filled_shells": {"Ac 6d": {"electrons_per_atom": 2.3, "centre_eV": -2.54, "lower_mark_eV": null, "upper_mark_eV": -0.3}, "Ac 5f": {"electrons_per_atom": 0.4, "centre_eV": -2.54, "lower_mark_eV": -5.0, "upper_mark_eV": -0.7}, "Ni 3d": {"electrons_per_atom": 8.8, "centre_eV": -1.87, "lower_mark_eV": -2.7, "upper_mark_eV": -0.7}, "I 5p": {"electrons_per_atom": 5.2, "centre_eV": -4.91, "lower_mark_eV": -5.8, "upper_mark_eV": -3.7}}, "states_at_the_fermi_level_per_eV_per_atom": 0.78, "mean_states_per_eV_per_atom_in_ranges_from_the_fermi_level": {"−1.5 to 0 eV": 1.0, "−0.3 to 0 eV": 1.18, "0 to 0.3 eV": 0.6, "0 to 1.5 eV": 0.83}, "shares_at_the_fermi_level_percent": {"Ni 3d": 45, "Ac 6d": 36, "Ac 5f": 4, "I 5p": 2, "the rest": 14}, "states_at_the_fermi_level_per_eV_per_atom_of_its_element": {"Ac 6d": 0.69, "Ac 5f": 0.087, "Ni 3d": 0.87, "I 5p": 0.063}}, "structure": {"cell": {"a": 4.181, "c": 9.251}, "sites": [["Ac", "2g", 0, 0, 0.2076], ["Ni", "1c", "1/3", "2/3", 0], ["Ni", "1e", "2/3", "1/3", 0], ["I", "1d", "1/3", "2/3", 0.5]], "relaxed_in": "r²SCAN+rVV10", "starting_structure": "a calculated one, made by putting other elements into a structure from the Materials Project or the Crystallography Open Database and relaxing it with the learned potential PET-OMat"}, "ground_state": {"method": "r²SCAN+rVV10", "program": "our DFT code", "energy_above_hull_meV_per_atom": 0, "magnetic_order": "none"}, "notes_on_the_results": {"notes": ["Part of Ac 6d lies far down, among the s bands, which pull its lower mark down to −7.8 eV, so that isn't given as a value.", "Within 1.5 eV of the Fermi level the density of states, per eV and atom and averaged over about 0.1 eV, is highest (2.16) at −1.05 eV. It stays above half of that from −1.18 to −0.88 eV. Within 1.5 eV of the Fermi level it is lowest (0.18) at −0.65 eV."]}, "run_times": {"this_property": ["Our DFT code, r²SCAN+rVV10 single point with density of states (5 atoms, 400 k-points, 2,268-point k-mesh for the density of states): 3.0 min on 4 vCPUs (Intel Xeon)."]}}